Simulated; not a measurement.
{"formula": "Co3Se4", "space_group": "Fd-3m", "property": "electric field gradients and quadrupole couplings", "method": {"name": "r²SCAN", "program": "dft", "known_error": "In our tests on 74 crystals, none a known magnet or with a U, 83 quadrupole couplings lay typically 10% from the measured ones, but small ones can be far off, and in four salts with nearly degenerate d orbitals Fe's Mössbauer splittings were mostly 1.6 to 3 times too large."}, "notes": ["The gradients are for atoms at rest. Vzz is the tensor's principal value of largest size. A coupling is the size of eQVzz/h, for the isotope's tabulated quadrupole moment Q (Stone, IAEA, INDC(NDS)-0833, 2021). A site's number counts its element's sites in the structure's order.", "The gradients are those of the magnetic state, whose order, uneven filling of the orbitals or slight distortion can give a site a gradient or an asymmetry that the structure's symmetry forbids. Where it makes a site's atoms differ, the largest is given. An NQR line leaves out the hyperfine field of that order, which would split it.", "The remaining notes are on the crystal's structure and ground state.", "r²SCAN's large moments can open a gap in a chalcogenide or pnictide of Fe, Co or Ni that is really a metal, as FeSe is, though a real gap may also be over twice as wide.", "r²SCAN can choose the wrong magnetic order, or give one to a crystal that really has none."], "caution": "The crystal's structure or ground state is in some doubt; see the notes after the results.", "structure": {"origin_choice": 2, "cell": {"a": 9.983}, "sites": [["Co", "8a", 0.125, 0.125, 0.125], ["Co", "16d", 0.5, 0.5, 0.5], ["Se", "32e", 0.2618, 0.2618, 0.2618]], "relaxed_in": "r²SCAN", "starting_structure": "a calculated one from the Materials Project"}, "values": {"sites": {"Co1": {"Vzz_1e21_V_per_m2": 0.0}, "Co2": {"Vzz_1e21_V_per_m2": -2.27, "asymmetry": 0.0, "Vzz_axis": "along ⟨111⟩", "isotope": "59Co", "quadrupole_coupling_size_MHz": 23.1, "highest_NQR_line_MHz": 4.95}, "Se": {"Vzz_1e21_V_per_m2": 1.8, "asymmetry": 0.0}}}, "ground_state": {"method": "r²SCAN", "program": "dft", "energy_above_hull_meV_per_atom": 0, "magnetic_order": "antiferromagnetic", "kind_of_order_is_decided_in_this_method": false}, "notes_on_the_results": {"notes": ["By Löwdin's projections, Co2's d orbitals hold 7.82 electrons, and dxy + dx²−y² − (dxz + dyz)/2 − dz² is −0.04, with z along the axis of Vzz. These counts move charge from anions to cations, so they compare only between sites with like neighbours, and to about 0.03 electron. A positive imbalance makes Vzz more positive, but uneven p orbitals, which aren't counted, often outweigh it.", "The remaining notes are on the crystal's structure and ground state.", "The magnetic order is undecided, since the states that were compared may fill their orbitals differently."]}, "run_times": {"this_property": ["r²SCAN single point with electric field gradients (14 atoms, 6×6×6 k-mesh, spin-polarised): 71 s on 4 vCPUs (Intel Xeon).", "r²SCAN single point (14 atoms, 6×6×6 k-mesh, spin-polarised): 80 s on 4 vCPUs (Intel Xeon).", "Together these used 10 vCPU-minutes."]}}